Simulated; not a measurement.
{"formula": "Sr2GeO4", "space_group": "P2_1/c", "property": "point defect", "of": {"defect": "N on O's site", "site": ["O", "4e", 0.2754, 0.5176, 0.061]}, "method": {"name": "HSE06 supercell at one k-point, with the atoms relaxed from where r²SCAN left them after a search in PBEsol, and corrected for its size", "program": "VASP 6.6.1, with our DFT code for the band gap and the permittivities, and pydefect 0.10.1 for the correction", "known_error": "Only two deep acceptors' levels were checked, which were 0.06 and 0.13 eV deeper than measured; those tests had no relaxation in the hybrid."}, "notes": ["Only the nearest neighbours are listed, so longer bonds may be left out. An element's sites are numbered in the order in which the structure lists them.", "The remaining notes are on the crystal's structure and ground state.", "The gap in r²SCAN is typically 20 to 30% too narrow, by our tests."], "caution": "Some of these results are doubtful; see the notes after them.", "values": {"host_band_gap_eV": 5.52, "stable_charges": [3, 2, 1, 0, -1], "transition_levels": [{"charges": "+3/+2", "above_valence_band_eV": 0.46, "below_conduction_band_eV": 5.06}, {"charges": "+2/+1", "above_valence_band_eV": 1.11, "below_conduction_band_eV": 4.41}, {"charges": "+1/0", "above_valence_band_eV": 2.33, "below_conduction_band_eV": 3.19}, {"charges": "0/-1", "above_valence_band_eV": 3.03, "below_conduction_band_eV": 2.49}], "capture_of_a_carrier": {"charge_before": -1, "captures": "hole", "zero_phonon_line_eV": 3.03, "relaxation_energy_eV": 1.21, "mean_phonon_energy_meV": 53, "huang_rhys_factor": 22.7, "classical_barrier_to_nonradiative_capture_eV": 0.68, "emission_peak_if_radiative_eV": 1.81, "emission_width_at_300_K_eV": 0.68}}, "structure": {"cell": {"a": 5.843, "b": 7.218, "c": 11.095, "beta": 116.92}, "sites": [["Sr", "4e", 0.0193, 0.0028, 0.3002], ["Sr", "4e", 0.2994, 0.6535, 0.571], ["Ge", "4e", 0.347, 0.217, 0.5821], ["O", "4e", 0.1437, 0.1693, 0.1379], ["O", "4e", 0.2653, 0.1709, 0.9253], ["O", "4e", 0.2754, 0.5176, 0.061], ["O", "4e", 0.3268, 0.7472, 0.3081]], "relaxed_in": "r²SCAN", "starting_structure": "a calculated one from the Materials Project"}, "ground_state": {"method": "r²SCAN", "program": "our DFT code", "energy_above_hull_meV_per_atom": 0, "magnetic_order": "none"}, "notes_on_the_results": {"notes": ["Charges from +3 to −1 were calculated, in a supercell of 112 atoms whose images lie 12.3 Å apart. There, at one mean-value k-point, away from Γ, VASP relaxed 117 defect structures with PBEsol, and then, with r²SCAN, the best at each charge that the defect held. A relaxation stops, often at its first step in the second functional, once it is predicted to gain under 4 meV more in the first or 8 meV in the second, and that gain is counted. One that runs out of steps may have up to 50 meV left. The size correction (after Kumagai and Oba) uses a static permittivity of 11.3 to 13.6 by axis. Each of three sites of O had its own search through the charges. The numbers here are for the site O3, on which the defect costs least in r²SCAN, to within 0.05 eV, at a charge of 0. Of the four sites that O has, only three were calculated.", "VASP then relaxed the perfect cell and five of the defect's structures in HSE06, on the same lattice. The perfect cell's atoms moved by up to 0.03 Å, which gained 0.08 eV, and the defect's structures were given the same moves beforehand. The valence-band top is the perfect cell's highest level, moved by r²SCAN's step from its k-point to the true top, and the gap of 5.5 eV is HSE06's by our DFT code.", "With r²SCAN, VASP also ran the states that are stable or nearly so in a larger supercell, of 252 atoms whose images lie 15.6 Å apart, but not every run there finished and came to rest. So they all keep the first cell's energies.", "As the Fermi level rises through the gap, the defect's charge goes from +3 to +2, then +1, then 0, then −1. (+3/+2) lies 0.46 eV above the valence-band top and 5.06 eV below the conduction-band bottom. (+2/+1) lies 1.11 eV above the valence-band top and 4.41 eV below the conduction-band bottom. (+1/0) lies 2.33 eV above the valence-band top and 3.19 eV below the conduction-band bottom. (0/−1) lies 3.03 eV above the valence-band top and 2.49 eV below the conduction-band bottom.", "Counting from the valence-band top, the study from r²SCAN's energies, in the same gap, has (+3/+2) at 0.50 eV; (+2/+1) at 1.10 eV; (+1/0) at 2.11 eV; (0/−1) at 3.04 eV.", "At a charge of −1, it has 1 Ge at 1.75 Å and 2 Sr at 2.33 to 2.58 Å, where O had 1 Ge at 1.73 Å and 2 Sr at 2.38 to 2.58 Å. At a charge of 0, with one unpaired electron and 82% of the atoms' spin on one N, it has 1 Ge at 1.81 Å and 2 Sr at 2.43 to 2.64 Å, where O had 1 Ge at 1.73 Å and 2 Sr at 2.38 to 2.58 Å. At a charge of +1, it has 1 O at 1.53 Å, 1 Ge at 1.88 Å and 2 Sr at 2.54 to 2.60 Å, where O had 1 Ge at 1.73 Å and 2 Sr at 2.38 to 2.58 Å, and lies 0.6 Å off the site, and one O atom has moved 0.7 Å towards the defect's site. At a charge of +2, with one unpaired electron and 66% of the atoms' spin on one N, it has 1 O at 1.38 Å and 1 Sr at 2.66 Å, where O had 1 Ge at 1.73 Å and 2 Sr at 2.38 to 2.58 Å (of which 1 Sr is now 2.64 Å away and 1 Ge is now 1.97 Å away), and lies 0.7 Å off the site, and one O atom has moved 0.8 Å towards the defect's site. At a charge of +3, it has 1 O at 1.28 Å, where O had 1 Ge at 1.73 Å and 2 Sr at 2.38 to 2.58 Å (of which 2 Sr are now 2.59 to 2.82 Å away and 1 Ge is now 1.96 Å away), and lies 0.3 Å off the site, and one O atom has moved 1.7 Å towards the defect's site.", "The defect's own relaxation in HSE06 gained 0.06 eV at +3, 0.02 eV at +2, 0.01 eV at +1, 0.01 eV at 0 and 0.00 eV at −1.", "At a charge of −1 the defect can capture a hole from the valence-band top, which frees 3.03 eV. The atoms then move, by 3.0 amu^½ Å in mass-weighted distance, and give 1.21 eV to phonons, so the emission peaks at 1.81 eV. Of that relaxation, 0.39 eV is the correction for the cell's size, mostly for the ions' polarisation beyond it. The motion and its forces are only those within the cell. By the forces that set off that motion, the phonons' mean energy is 53 meV, and so the Huang–Rhys factor is 23. That makes the band 0.60 eV wide at half its height in the cold, and 0.68 eV at 300 K. The two states' parabolas cross 0.68 eV up, which is the classical barrier to capture without light. Any error in HSE06's gap passes into these energies. Stiff modes rule the phonons' mean energy, so the Huang–Rhys factor is a lower bound. In our one test, HSE06 put the emission of C in GaN 0.6 eV too low.", "The levels on the other sites are only for information, and are from r²SCAN's energies, counted from HSE06's valence-band top. On O4 it costs 0.01 eV less in mid-gap, and has (+3/+2) at 0.99 eV; (+2/0) at 1.71 eV; (0/−1) at 2.59 eV. On O1 it costs 0.10 eV more in mid-gap, and has (+3/+2) at 0.82 eV; (+2/0) at 1.62 eV; (0/−1) at 2.65 eV.", "In the study in r²SCAN, the last hole at a charge of +3 and +2 is bound hardly more deeply, if at all, than one that traps itself in the perfect crystal, which gains 1.14 eV with its self-interaction avoided. So it may belong or pass to the host, and those charges may not be stable. HSE06 often makes so wide a gap too narrow, by a few tenths of an eV or, in the widest, by over 2 eV, so levels may lie further from one edge or both than is given, and one just inside the true gap may be missed.", "Another form of this crystal is 1 meV per atom lower, so this one may be unstable to a distortion that this supercell can't hold."]}, "run_times": {"this_property": ["Our DFT code, r²SCAN single point (28 atoms, 24 k-points): 16 s on 4 vCPUs (AMD EPYC).", "Our DFT code, HSE06 single point with band energies (28 atoms, 18 k-points, bands at 7 k-points): 3.9 min on 16 vCPUs (AMD EPYC).", "Our DFT code, r²SCAN single point with band energies (28 atoms, 48 k-points, bands at 4 k-points): 10 s on 16 vCPUs (AMD EPYC).", "Our DFT code, r²SCAN DFPT Γ-point phonons, permittivity and Born charges with their ground state (28 atoms, 24 k-points, further k-points of its own for the field's response): 3.1 min on 4 vCPUs (Intel Xeon 6975P-C).", "pydefect, finite-size charge corrections, 129 runs: 1 to 5 s each on 4 vCPUs, summing to 5.7 min.", "Its runs, timed or not, include those on the perfect crystal, and the semilocal search for the defect's structures."]}}